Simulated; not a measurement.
{"formula": "MgSe", "space_group": "I4/m", "property": "Bader charges", "method": {"name": "r²SCAN+rVV10, with Bader's analysis of the density", "program": "our DFT code", "known_error": "In our tests on over 100 crystals, our DFT code's and VASP's mean charges of an element differed by 0.01 e in the median, and by about 0.3 e at most, in perchlorates, where our DFT code's match a calculation with all the electrons."}, "notes": ["A Bader charge is not an oxidation state: in a salt it's usually smaller, and in an alloy it also counts how the atoms share the space.", "Our own script averages the atoms' charges, and gives any maximum of the density on a bond between two like atoms of a non-metal or metalloid to those atoms.", "The remaining notes are on the crystal's structure and ground state.", "The gap in r²SCAN+rVV10 is typically 20 to 30% too narrow, by our tests."], "structure": {"cell": {"a": 10.734, "c": 4.245}, "sites": [["Mg", "8h", 0.1311, 0.2955, 0], ["Se", "8h", 0.1036, 0.7209, 0]], "relaxed_in": "r²SCAN+rVV10", "starting_structure": "a calculated one from the Alexandria database"}, "values": {"mean_charges_e": {"Mg": 1.66, "Se": -1.66}, "mean_basin_volumes_Å3": {"Mg": 6.9, "Se": 48.5}}, "ground_state": {"method": "r²SCAN+rVV10", "program": "our DFT code", "energy_above_hull_meV_per_atom": 129, "magnetic_order": "none"}, "notes_on_the_results": {"notes": ["The basins leave out 9% of the cell, where the density is under 0.001 electrons per bohr³.", "The remaining notes are on the crystal's structure and ground state.", "The crystal lies 129 meV per atom above another structure of this formula, a measured one (COD 9008673) in space group Fm-3m."]}, "run_times": {"this_property": ["Our DFT code, r²SCAN+rVV10 single point with Bader charges (8 atoms, 160 k-points): 20 s on 4 vCPUs (AMD EPYC)."]}}